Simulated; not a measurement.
{"material": "RuAl(110) on SiC(11−20) (4H structure)", "family": "metal films on ceramics with which they would react", "design": {"metal": "RuAl(110)", "substrate": "4H-SiC(11-20)"}, "interface": "RuAl(110) on SiC(11−20) (4H structure)", "metal_structure": "caesium chloride", "model": "A clean film on a clean face, at 0 K. It is strained to a common cell with at least six of its atoms to a layer, and never to a smaller one or a multiple of that, even where the two lattices match, so it usually meets the face at many different sites. The work of adhesion is the work to part them, or twice the metal's surface energy if that is less. The contact angle follows from it by the Young–Dupré equation.", "method": "r²SCAN+rVV10 with PAW at 450 eV, in the DFT code. The learned potential PET-MAD searched for the face's reconstruction and the film's placing, and DFT relaxed the lowest that it found, with the ceramic's lower half held and the film's outer layers rigid. There is no dipole correction. Each material's crystal and surface energy, and an insulator's band edges, were calculated once beforehand, and aren't among this design's timed runs.", "check_against_measurements": {"summary": "This method failed its check. On 45 pairs that would react, changes in the work of adhesion were 1.3 J/m² from those of liquid drops, mostly read at second hand, where 0.45 was allowed and predicting none gives 0.94. Under half of the large changes had the right sign. The drops' works were divided by 0.78, for temperature. A real drop lies on the products of its reaction, while this film lies on the unreacted crystal. The angle was not scored, and the height and any barrier are unchecked.", "properties": {}}, "known_limit": "The work to part is the strained film's, while the metal's surface energy is the unstrained one. The contact angle, the cap on the work of adhesion and any interface energy therefore mix the two, and may be biased where the strain changes the film's area by over 5%, as it does in this cell. The size of that bias wasn't calculated.", "warnings": ["To fit the cell, the film is strained by over 7% in one direction, far more than a thick film would hold. The work to part is that strained film's, while the metal's surface energy, which sets the contact angle and caps the work of adhesion, is the unstrained one.", "The film is perfectly ordered, and none of its elements is let gather at a face. Its contact angle is only formal."], "work_of_adhesion_J_per_m2": 3.6, "work_to_part_J_per_m2": 3.6, "work_to_part_before_sides_relax_J_per_m2": 4.54, "work_to_part_by_PET_MAD_J_per_m2": 3.22, "given_back_as_sides_relax_J_per_m2": {"film": 0.23, "ceramic": 0.72}, "contact_angle_degrees": 71, "metal_surface_energy_J_per_m2": 2.7, "ceramic_surface_energy_mean_of_both_faces_J_per_m2": 3.26, "first_layer_above_highest_ceramic_atom_angstrom": 1.86, "first_layer_to_nearest_ceramic_atom": {"Al–Si": {"least_angstrom": 2.57, "mean_angstrom": 2.69, "film_atoms": 8, "film_atoms_near_the_least": 7, "near_means_within_angstrom": 0.35}, "Al–C": {"least_angstrom": 2.14, "mean_angstrom": 2.56, "film_atoms": 8, "film_atoms_near_the_least": 4, "near_means_within_angstrom": 0.35}, "Ru–Si": {"least_angstrom": 2.33, "mean_angstrom": 2.45, "film_atoms": 8, "film_atoms_near_the_least": 8, "near_means_within_angstrom": 0.35}, "Ru–C": {"least_angstrom": 2.11, "mean_angstrom": 2.36, "film_atoms": 8, "film_atoms_near_the_least": 5, "near_means_within_angstrom": 0.35}}, "in_the_top_angstrom_of_a_cell_of_the_bare_face": "4 C and 4 Si", "area_angstrom2": 107.2, "film_principal_strains": [0.0807, -0.0106], "angle_as_laid_between_film_shortest_in_plane_bond_and_face_shortest_repeat_degrees": 0.0, "k_mesh": [5, 2, 1], "electron_barrier_with_HSE06_edges_eV": 1.71, "ceramic_HSE06_gap_on_its_mesh_eV": 3.14, "barrier_range_over_the_middle_atoms_eV": 0.33, "barrier_definition": "The bulk's HSE06 conduction edge, lined up on the electrostatic potential at the slab's middle atoms, less the slab's r²SCAN+rVV10 Fermi level. The range is the span of those atoms' line-ups. That span is between single sites of a thin, relaxed slab, and isn't the mean's error. In 173 test designs the innermost atoms alone moved the mean by at most about 0.25 eV.", "bulk_HSE06_and_r2SCAN_edges_seconds_on_16_CPUs": 20, "crystals": ["SiC is indexed in P63mc, with a = 3.075 Å, c = 10.067 Å, as DFT relaxed it. It started from the Materials Project's entry mp-11714, which PET-MAD relaxed first.", "RuAl is indexed in Pm-3m, with a = 2.977 Å, as DFT relaxed it. It started from the Crystallography Open Database's entry 1527371, which PET-MAD relaxed first."], "structure_relaxed_by_PET_MAD": {"cell_angstrom": [[5.326, 0.0, 0.0], [0.0, 20.133, 0.0], [0.0, 0.0, 26.867]], "elements": ["Si", "Si", "Si", "Si", "Si", "Si", "Si", "Si", "C", "C", "C", "C", "C", "C", "C", "C", "Si", "Si", "Si", "Si", "Si", "Si", "Si", "Si", "C", "C", "C", "C", "C", "C", "C", "C", "Si", "Si", "Si", "Si", "Si", "Si", "Si", "Si", "C", "C", "C", "C", "C", "C", "C", "C", "Si", "Si", "Si", "Si", "Si", "Si", "C", "C", "C", "C", "C", "C", "Si", "Si", "C", "C", "Si", "Si", "Si", "Si", "Si", "Si", "Si", "Si", "C", "C", "C", "C", "C", "C", "C", "C", "Si", "Si", "Si", "Si", "C", "C", "C", "C", "Si", "Si", "Si", "Si", "C", "C", "C", "C", "Al", "Al", "Al", "Al", "Al", "Al", "Al", "Al", "Ru", "Ru", "Ru", "Ru", "Ru", "Ru", "Ru", "Ru", "Al", "Al", "Al", "Al", "Al", "Al", "Al", "Al", "Ru", "Ru", "Ru", "Ru", "Ru", "Ru", "Ru", "Ru", "Al", "Al", "Al", "Al", "Al", "Al", "Al", "Al", "Ru", "Ru", "Ru", "Ru", "Ru", "Ru", "Ru", "Ru", "Al", "Al", "Al", "Al", "Al", "Al", "Al", "Al", "Ru", "Ru", "Ru", "Ru", "Ru", "Ru", "Ru", "Ru"], "positions_angstrom": [[2.496, 9.962, 5.727], [2.496, 20.029, 5.727], [2.832, 4.929, 5.728], [2.832, 14.996, 5.728], [4.251, 7.463, 5.771], [4.251, 17.53, 5.771], [1.077, 2.43, 5.772], [1.077, 12.497, 5.772], [2.67, 8.221, 5.5], [2.67, 18.287, 5.5], [2.658, 3.188, 5.5], [2.658, 13.254, 5.5], [4.407, 5.729, 5.589], [4.407, 15.796, 5.589], [0.92, 0.696, 5.589], [0.92, 10.763, 5.589], [5.321, 10.085, 7.027], [5.321, 0.018, 7.027], [0.006, 5.052, 7.027], [0.006, 15.118, 7.027], [1.783, 7.565, 6.996], [1.783, 17.632, 6.996], [3.544, 2.532, 6.996], [3.544, 12.598, 6.996], [0.022, 8.208, 7.049], [0.022, 18.274, 7.049], [5.305, 3.175, 7.049], [5.305, 13.241, 7.049], [1.762, 5.681, 7.034], [1.762, 15.748, 7.034], [3.565, 0.648, 7.034], [3.565, 10.714, 7.034], [2.663, 10.066, 8.603], [2.663, -0.0, 8.603], [2.663, 5.033, 8.603], [2.663, 15.1, 8.603], [4.438, 7.549, 8.603], [4.438, 17.616, 8.603], [0.888, 2.516, 8.603], [0.888, 12.583, 8.603], [2.663, 8.18, 8.603], [2.663, 18.246, 8.603], [2.663, 3.146, 8.603], [2.663, 13.213, 8.603], [4.438, 5.656, 8.603], [4.438, 15.723, 8.603], [0.888, 0.623, 8.603], [0.888, 10.69, 8.603], [-0.006, 10.056, 10.116], [0.002, 0.008, 10.149], [-0.002, 5.046, 10.126], [0.003, 15.093, 10.13], [1.772, 7.55, 10.129], [1.774, 17.613, 10.147], [-0.0, 8.182, 10.149], [-0.003, 18.24, 10.157], [0.0, 3.16, 10.147], [0.01, 13.205, 10.144], [1.771, 5.668, 10.147], [1.777, 15.714, 10.141], [3.554, 2.526, 10.14], [3.564, 12.57, 10.126], [3.55, 0.63, 10.136], [3.55, 10.685, 10.14], [2.647, 10.055, 11.695], [2.664, 0.01, 11.701], [2.66, 5.079, 11.718], [2.663, 15.079, 11.704], [4.447, 7.588, 11.727], [4.43, 17.589, 11.727], [0.894, 2.557, 11.717], [0.919, 12.534, 11.672], [2.665, 8.184, 11.65], [2.676, 18.25, 11.687], [2.659, 3.209, 11.657], [2.676, 13.189, 11.669], [4.424, 5.717, 11.64], [4.43, 15.681, 11.678], [0.918, 0.672, 11.685], [0.885, 10.66, 11.625], [5.316, 10.165, 13.2], [5.281, 20.121, 13.134], [0.029, 5.096, 13.096], [0.052, 14.97, 13.118], [-0.017, 8.219, 13.327], [0.005, 18.26, 13.153], [5.367, 3.266, 13.228], [5.433, 13.026, 13.236], [1.862, 7.658, 13.256], [1.731, 17.579, 13.168], [3.531, 2.573, 13.195], [3.578, 12.545, 13.165], [1.8, 5.71, 13.315], [1.744, 15.696, 13.195], [3.598, 0.705, 13.108], [3.499, 10.644, 13.258], [5.202, 16.366, 15.326], [7.265, 13.912, 15.174], [6.619, 21.338, 15.279], [8.594, 18.816, 15.235], [4.617, 23.867, 15.249], [6.022, 28.988, 15.304], [8.124, 26.317, 15.171], [9.238, 31.364, 15.334], [7.894, 16.372, 15.107], [4.521, 13.802, 15.013], [9.243, 21.258, 15.172], [5.946, 18.841, 15.115], [7.234, 23.856, 14.845], [8.626, 28.897, 14.863], [5.353, 26.436, 15.026], [6.452, 31.601, 14.86], [6.962, 17.584, 17.239], [8.922, 15.088, 17.243], [8.257, 22.671, 17.2], [4.981, 20.105, 17.261], [6.334, 25.141, 17.178], [7.645, 30.169, 17.196], [9.633, 27.684, 17.188], [5.62, 32.696, 17.179], [6.261, 15.069, 17.213], [8.255, 32.708, 17.196], [7.624, 20.106, 17.253], [9.608, 17.607, 17.251], [5.621, 22.635, 17.189], [7.008, 27.658, 17.174], [8.985, 25.147, 17.173], [4.984, 30.183, 17.211], [5.3, 16.342, 19.262], [7.298, 13.825, 19.262], [6.632, 21.375, 19.262], [8.629, 18.859, 19.262], [4.635, 23.892, 19.262], [5.966, 28.925, 19.262], [7.963, 26.409, 19.262], [9.295, 31.442, 19.262], [7.963, 16.342, 19.262], [4.635, 13.825, 19.262], [9.295, 21.375, 19.262], [5.966, 18.859, 19.262], [7.298, 23.892, 19.262], [8.629, 28.925, 19.262], [5.3, 26.408, 19.262], [6.632, 31.442, 19.262], [6.965, 17.6, 21.367], [8.962, 15.084, 21.367], [8.296, 22.634, 21.367], [4.968, 20.117, 21.367], [6.299, 25.15, 21.367], [7.63, 30.184, 21.367], [9.628, 27.667, 21.367], [5.633, 32.7, 21.367], [6.299, 15.084, 21.367], [8.296, 32.7, 21.367], [7.63, 20.117, 21.367], [9.628, 17.6, 21.367], [5.633, 22.634, 21.367], [6.965, 27.667, 21.367], [8.962, 25.15, 21.367], [4.968, 30.184, 21.367]]}, "structure_relaxed_by_DFT": {"cell_angstrom": [[5.326, 0.0, 0.0], [0.0, 20.133, 0.0], [0.0, 0.0, 26.867]], "elements": ["Si", "Si", "Si", "Si", "Si", "Si", "Si", "Si", "C", "C", "C", "C", "C", "C", "C", "C", "Si", "Si", "Si", "Si", "Si", "Si", "Si", "Si", "C", "C", "C", "C", "C", "C", "C", "C", "Si", "Si", "Si", "Si", "Si", "Si", "Si", "Si", "C", "C", "C", "C", "C", "C", "C", "C", "Si", "Si", "Si", "Si", "Si", "Si", "C", "C", "C", "C", "C", "C", "Si", "Si", "C", "C", "Si", "Si", "Si", "Si", "Si", "Si", "Si", "Si", "C", "C", "C", "C", "C", "C", "C", "C", "Si", "Si", "Si", "Si", "C", "C", "C", "C", "Si", "Si", "Si", "Si", "C", "C", "C", "C", "Al", "Al", "Al", "Al", "Al", "Al", "Al", "Al", "Ru", "Ru", "Ru", "Ru", "Ru", "Ru", "Ru", "Ru", "Al", "Al", "Al", "Al", "Al", "Al", "Al", "Al", "Ru", "Ru", "Ru", "Ru", "Ru", "Ru", "Ru", "Ru", "Al", "Al", "Al", "Al", "Al", "Al", "Al", "Al", "Ru", "Ru", "Ru", "Ru", "Ru", "Ru", "Ru", "Ru", "Al", "Al", "Al", "Al", "Al", "Al", "Al", "Al", "Ru", "Ru", "Ru", "Ru", "Ru", "Ru", "Ru", "Ru"], "positions_angstrom": [[2.496, 9.962, 5.727], [2.496, 20.029, 5.727], [2.832, 4.929, 5.728], [2.832, 14.996, 5.728], [4.251, 7.463, 5.771], [4.251, 17.53, 5.771], [1.077, 2.43, 5.772], [1.077, 12.497, 5.772], [2.67, 8.221, 5.5], [2.67, 18.287, 5.5], [2.658, 3.188, 5.5], [2.658, 13.254, 5.5], [4.407, 5.729, 5.589], [4.407, 15.796, 5.589], [0.92, 0.696, 5.589], [0.92, 10.763, 5.589], [5.321, 10.085, 7.027], [5.321, 0.018, 7.027], [0.006, 5.052, 7.027], [0.006, 15.118, 7.027], [1.783, 7.565, 6.996], [1.783, 17.632, 6.996], [3.544, 2.532, 6.996], [3.544, 12.598, 6.996], [0.022, 8.208, 7.049], [0.022, 18.274, 7.049], [5.305, 3.175, 7.049], [5.305, 13.241, 7.049], [1.762, 5.681, 7.034], [1.762, 15.748, 7.034], [3.565, 0.648, 7.034], [3.565, 10.714, 7.034], [2.663, 10.066, 8.603], [2.663, -0.0, 8.603], [2.663, 5.033, 8.603], [2.663, 15.1, 8.603], [4.438, 7.549, 8.603], [4.438, 17.616, 8.603], [0.888, 2.516, 8.603], [0.888, 12.583, 8.603], [2.663, 8.18, 8.603], [2.663, 18.246, 8.603], [2.663, 3.146, 8.603], [2.663, 13.213, 8.603], [4.438, 5.656, 8.603], [4.438, 15.723, 8.603], [0.888, 0.623, 8.603], [0.888, 10.69, 8.603], [-0.003, 10.06, 10.113], [0.01, 0.009, 10.148], [0.002, 5.052, 10.134], [-0.003, 15.094, 10.122], [1.775, 7.559, 10.127], [1.774, 17.62, 10.141], [0.002, 8.188, 10.147], [-0.001, 18.243, 10.15], [0.001, 3.162, 10.148], [0.001, 13.212, 10.137], [1.776, 5.675, 10.139], [1.769, 15.722, 10.134], [3.554, 2.531, 10.134], [3.558, 12.573, 10.118], [3.561, 0.633, 10.132], [3.552, 10.691, 10.14], [2.64, 10.059, 11.686], [2.679, 0.015, 11.687], [2.684, 5.078, 11.694], [2.657, 15.076, 11.678], [4.442, 7.598, 11.725], [4.426, 17.584, 11.7], [0.9, 2.56, 11.712], [0.906, 12.548, 11.656], [2.666, 8.196, 11.648], [2.677, 18.253, 11.687], [2.664, 3.208, 11.649], [2.663, 13.199, 11.652], [4.441, 5.723, 11.656], [4.42, 15.678, 11.663], [0.93, 0.67, 11.686], [0.888, 10.691, 11.614], [5.321, 10.168, 13.175], [5.292, 20.103, 13.121], [0.05, 5.115, 13.135], [0.041, 14.982, 13.108], [0.003, 8.256, 13.276], [0.018, 18.263, 13.116], [5.367, 3.271, 13.223], [5.42, 13.023, 13.256], [1.838, 7.635, 13.237], [1.726, 17.556, 13.153], [3.53, 2.581, 13.185], [3.559, 12.541, 13.141], [1.825, 5.688, 13.257], [1.727, 15.703, 13.157], [3.636, 0.734, 13.084], [3.494, 10.657, 13.241], [5.197, 16.342, 15.34], [7.264, 13.909, 15.182], [6.578, 21.331, 15.261], [8.6, 18.754, 15.248], [4.571, 23.842, 15.246], [5.984, 28.945, 15.267], [8.08, 26.27, 15.136], [9.223, 31.313, 15.301], [7.923, 16.331, 15.092], [4.497, 13.799, 14.986], [9.202, 21.203, 15.164], [5.946, 18.832, 15.106], [7.178, 23.833, 14.87], [8.563, 28.816, 14.936], [5.264, 26.331, 15.191], [6.426, 31.644, 14.873], [6.956, 17.581, 17.206], [8.921, 15.048, 17.216], [8.214, 22.66, 17.165], [4.996, 20.062, 17.232], [6.3, 25.087, 17.17], [7.608, 30.133, 17.16], [9.575, 27.662, 17.176], [5.579, 32.681, 17.158], [6.249, 15.05, 17.211], [8.225, 32.664, 17.165], [7.635, 20.105, 17.21], [9.598, 17.576, 17.242], [5.578, 22.585, 17.176], [6.966, 27.615, 17.158], [8.927, 25.114, 17.18], [4.952, 30.154, 17.193], [5.268, 16.308, 19.221], [7.265, 13.791, 19.221], [6.6, 21.341, 19.221], [8.597, 18.824, 19.221], [4.602, 23.858, 19.221], [5.934, 28.891, 19.221], [7.931, 26.374, 19.221], [9.262, 31.408, 19.221], [7.931, 16.308, 19.221], [4.602, 13.791, 19.221], [9.262, 21.341, 19.221], [5.934, 18.824, 19.221], [7.265, 23.858, 19.221], [8.597, 28.891, 19.221], [5.268, 26.374, 19.221], [6.6, 31.408, 19.221], [6.932, 17.566, 21.326], [8.93, 15.049, 21.326], [8.264, 22.599, 21.326], [4.935, 20.083, 21.326], [6.267, 25.116, 21.326], [7.598, 30.149, 21.326], [9.595, 27.633, 21.326], [5.601, 32.666, 21.326], [6.267, 15.049, 21.326], [8.264, 32.666, 21.326], [7.598, 20.083, 21.326], [9.595, 17.566, 21.326], [5.601, 22.599, 21.326], [6.932, 27.633, 21.326], [8.93, 25.116, 21.326], [4.935, 30.149, 21.326]]}, "notes_on_the_results": {"warnings": ["By PET-MAD's energies of known phases, these two would react, by 0.06 eV an atom. This is their contact before any new phase has grown."]}, "run_times": ["search of a film's placings with PET-MAD (160 atoms): 112 s on 16 vCPUs (AMD EPYC).", "r²SCAN+rVV10 relaxation of a slab, 5 runs (64 to 160 atoms): 107 to 467 s each on 16 vCPUs (AMD EPYC, Intel Xeon).", "r²SCAN+rVV10 levels of a slab (160 atoms): 226 s on 16 vCPUs (Intel Xeon)."]}